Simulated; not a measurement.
{"formula": "Li2ZnGe", "space_group": "P6_3/mmc", "property": "relaxed structure and formation energy", "method": {"name": "r²SCAN", "program": "dft", "known_error": "On alloys and other crystals with few anions or none in our tests, it missed measured formation enthalpies by 0.05 eV per atom and volumes by 1.5% on average. Its competing phases and elements may have used one too. Put on one zero, their energies agreed within 0.13 meV per atom in nine of ten, but about one magnetic run in fifty ended in another state."}, "notes": ["A learned potential took the relaxation's first steps, and DFT finished it. No distortion of lower symmetry was looked for, except any that an order of spins or orbitals brings, so the crystal may be unstable against one.", "The hull is built from a list of measured and predicted phases of these elements, in the same method. Most of those were relaxed by a learned potential and then loosely by DFT, which in a few left the potential's cell as it was.", "The states at the Fermi level are averaged over about 0.1 eV.", "The formation energy is relative to bcc Li, hcp Zn and diamond Ge."], "caution": "Some of these results are doubtful; see the notes after them.", "structure": {"cell": {"a": 4.254, "c": 8.253}, "sites": [["Li", "4f", "1/3", "2/3", 0.5834], ["Zn", "2b", 0, 0, 0.25], ["Ge", "2c", "1/3", "2/3", 0.25]], "relaxed_in": "r²SCAN", "before_relaxation": {"source": "a calculated one from the Materials Project", "space_group": "P-3m1", "cell": {"a": 4.223, "c": 16.445}, "sites": [["Li", "2d", "1/3", "2/3", 0.0412], ["Li", "2d", "1/3", "2/3", 0.2085], ["Li", "2d", "1/3", "2/3", 0.5413], ["Li", "2d", "1/3", "2/3", 0.7088], ["Zn", "2c", 0, 0, 0.1221], ["Zn", "2c", 0, 0, 0.3721], ["Ge", "2d", "1/3", "2/3", 0.3749], ["Ge", "2d", "1/3", "2/3", 0.875]]}}, "values": {"formation_energy_eV_per_atom": -0.387, "energy_above_hull_meV_per_atom": 0, "cohesive_energy_eV_per_atom": 2.51, "band_gap_eV": 0.0, "states_at_fermi_level_per_eV_per_atom": 0.08, "unenhanced_sommerfeld_coefficient_mJ_per_K2_per_mol_of_atoms": 0.18, "density_g_per_cm3": 3.9, "volume_Å3_per_atom": 16.17, "magnetic_order": "none", "dimensions_of_bonding": 3, "is_polar": false, "nearest_neighbours_Å": {"Zn–Ge": 2.46, "Li–Li": 2.75}, "neighbours": {"Li": "4 Li (1 at 2.75 and 3 at 2.82 Å), 4 Ge (1 at 2.75 and 3 at 2.81 Å) and 3 Zn at 2.81 Å", "Zn": "3 Ge at 2.46 Å and 6 Li at 2.81 Å", "Ge": "3 Zn at 2.46 Å and 8 Li (2 at 2.75 and 6 at 2.81 Å)"}, "lowest_mixture_of_other_formulas": [{"formula": "Li5Zn2Ge2", "space_group": "P-3m1", "share_of_atoms": 0.75, "formation_energy_eV_per_atom": -0.37, "structure_is_by_analogy": true}, {"formula": "LiZnGe", "space_group": "P-6m2", "share_of_atoms": 0.25, "formation_energy_eV_per_atom": -0.272, "structure_is_from": "the Materials Project"}], "energy_above_that_mixture_meV_per_atom": -41}, "measured": ["Measured on Li2ZnGe (low-temperature β, Li2ZnSi type, P-3m1): density 3.77 g/cm³ (X-ray density, X-ray diffraction).", "Measured on Li2ZnGe (F-43m): volume 14.28 Å³/atom (diffraction)."], "notes_on_the_results": {"notes": ["The crystal's relaxation began in space group P-3m1 with 16 atoms in the primitive cell, and ended within 0.03 Å of the higher symmetry of space group P6_3/mmc.", "Another structure of this formula, one from the Materials Project in space group P-3m1, lies 1 meV per atom above the crystal, which counts as a tie, and has nearly the same volume.", "No moments survive from a start with parallel spins.", "Its electrons could fill whole bands, but these overlap the next by at least 1.00 eV."]}, "run_times": {"relaxation_and_ground_state": ["r²SCAN single point, 6 runs: from 6 s (8 atoms, 81 k-points, spin-polarised) to 10 s (8 atoms, 320 k-points, spin-polarised, light settings) on 4 vCPUs (AMD EPYC), summing to 52 s.", "r²SCAN single point (16 atoms, 192 k-points, spin-polarised, light settings): 7 s on 16 vCPUs (AMD EPYC).", "r²SCAN relaxation, 2 runs (16 atoms): 9 s (225 k-points, 5 steps) and 9 s (441 k-points, 3 steps) on 16 vCPUs (AMD EPYC).", "r²SCAN relaxation (8 atoms, 405 k-points, 4 steps): 12 s on 4 vCPUs (AMD EPYC).", "r²SCAN single point with band energies (8 atoms, 405 k-points, bands at 158 k-points): 13 s on 4 vCPUs (AMD EPYC).", "Together these used 12 vCPU-minutes."]}}